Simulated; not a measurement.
{"material": "amorphous Ti₀.₈Nd₀.₂O₁.₉ on GaN", "family": "amorphous insulators on GaN and silicon carbide", "design": {"channel": "GaN", "host": "Ti", "guest": "Nd", "share": 0.2, "nitrogen": 0}, "what": "one periodic stack of amorphous Ti₀.₈Nd₀.₂O₁.₉ and GaN(0001), with two interfaces", "formula": "Ga120Nd8Ti32H18N120O85", "method": "Quenched from the melt with the learned potential PET-MAD, and partly relaxed in r²SCAN (our DFT code) with the channel's inner planes held. The barriers use this stack's line-up, HSE06 edges for the channel, and dielectric-dependent PBE0 edges for the vibrating glass. The channel is two mirrored halves, whose backs are capped with hydrogen and face each other across a gap.", "check_against_measurements": {"summary": "Barriers for holes were compared with 18 photoemission values from three groups, mostly of simple oxides on GaN. A change of insulator within one group's values was 0.63 eV off, against 1.03 eV for predicting no change, but among the metal oxides alone it was hardly better than predicting no change. Barriers for electrons failed the same check (1.6 eV off, no better than no change), and oxynitrides, the interface's own dipole and the other properties are unchecked.", "properties": {"barrier for holes": {"bar": "missed, with an error in a change of 0.63 eV, where 0.5 was allowed and predicting no change gives 1.03", "least_change_taken_as_resolved": "0.65 eV"}}, "failed": {"barrier for electrons": "an error in a change of 1.63 eV, against a bar of 0.50 and 1.60 for predicting no change"}}, "known_limit": "Against 12 measured cases on GaN and SiC, ten of this method's conduction edges were within about 0.8 eV, as often high as low. MgO's was about 3 eV too low, and that of an oxide of Al and Ti 1.5 eV too high. So a change in the barrier for electrons between insulators was no better than predicting none. Where our DFT code holds a lanthanide's 4f shell in the core, it uses pslibrary's PAW files with an added f projector. That projector was set by agreement with VASP, so a repeat in VASP isn't wholly independent.", "caveats": ["The learned potential treated Nd as La. DFT has Nd with its 4f shell in the core, so the edges leave out any 4f levels.", "By our own rule, a cell is partly crystallised if its cations' strongest Bragg peak is over half a perfect crystal's. Glassy ones have 0.15 to 0.4 of it, and some lie between.", "The hybrid's gaps of these glasses can miss those of real films by about 2 eV either way. Silica's is 9.9 eV against a measured 8.9 (Afanas'ev and Stesmans, 2000), and MgO's barriers on GaN are 2.3 eV for holes and 0.1 for electrons, against a measured 1.2 and 2.8 (Supardan and colleagues, 2019)."], "against_photoemission": "This very pair wasn't compared. In the check's TiO₂ on GaN, the insulator's conduction edge over the channel's valence edge is 0.53 eV above one group's measured value, and the barrier for holes is 0.34 eV above one group's measured value. This design may miss by another amount.", "quench_ps": 13.8, "partly_crystallised": false, "strongest_bragg_peak_of_the_cations": 0.236, "barriers_ev": {"electrons": 0.655, "holes": 0.961}, "r2scan_gap_at_one_k_point_ev": 2.162, "largest_force_left_ev_angstrom": 0.17, "structure_from_learned_potential": {"lattice_angstrom": [[9.567, 5.524, 0.0], [-9.567, 5.524, 0.0], [0.0, 0.0, 46.98]], "sites_fractional": [["Ga", 0.9992, 0.5004, 0.5952], ["Ga", 0.1668, 0.8333, 0.5963], ["Ga", 0.004, 0.0012, 0.5973], ["Ga", 0.164, 0.3301, 0.5964], ["Ga", 0.3336, 0.6659, 0.5955], ["Ga", 0.3323, 0.164, 0.5972], ["Ga", 0.4979, 0.5003, 0.6011], ["Ga", 0.6693, 0.8372, 0.5979], ["Ga", 0.5045, 0.0018, 0.5965], ["Ga", 0.6691, 0.3351, 0.5968], ["Ga", 0.8331, 0.6689, 0.5943], ["Ga", 0.8344, 0.1712, 0.5974], ["N", 0.1662, 0.6672, 0.5827], ["N", 0.336, 0.9985, 0.5837], ["N", 0.1682, 0.1656, 0.5829], ["N", 0.3323, 0.4973, 0.5843], ["N", 0.502, 0.8327, 0.5837], ["N", 0.4997, 0.3342, 0.5856], ["N", 0.6611, 0.6663, 0.5841], ["N", 0.8369, 0.0041, 0.5843], ["N", 0.6681, 0.1693, 0.5827], ["N", 0.8339, 0.5026, 0.5826], ["N", 0.0029, 0.8352, 0.5825], ["N", 0.9997, 0.3347, 0.5829], ["Ga", 0.1665, 0.6669, 0.5414], ["Ga", 0.3339, 0.9999, 0.542], ["Ga", 0.1667, 0.1661, 0.5418], ["Ga", 0.3337, 0.4991, 0.5424], ["Ga", 0.5008, 0.8335, 0.5419], ["Ga", 0.4999, 0.334, 0.5429], ["Ga", 0.6644, 0.6662, 0.5424], ["Ga", 0.834, 0.0007, 0.5424], ["Ga", 0.6672, 0.1672, 0.5417], ["Ga", 0.8333, 0.5001, 0.5413], ["Ga", 0.0008, 0.8341, 0.5414], ["Ga", 0.9998, 0.333, 0.5416], ["N", 0.0, 0.5, 0.5283], ["N", 0.1667, 0.8333, 0.5283], ["N", 0.0, 0.0, 0.5283], ["N", 0.1667, 0.3333, 0.5283], ["N", 0.3333, 0.6667, 0.5283], ["N", 0.3333, 0.1667, 0.5283], ["N", 0.5, 0.5, 0.5283], ["N", 0.6667, 0.8333, 0.5283], ["N", 0.5, 0.0, 0.5283], ["N", 0.6667, 0.3333, 0.5283], ["N", 0.8333, 0.6667, 0.5283], ["N", 0.8333, 0.1667, 0.5283], ["Ga", 0.0, 0.5, 0.4867], ["Ga", 0.1667, 0.8333, 0.4867], ["Ga", 0.0, 0.0, 0.4867], ["Ga", 0.1667, 0.3333, 0.4867], ["Ga", 0.3333, 0.6667, 0.4867], ["Ga", 0.3333, 0.1667, 0.4867], ["Ga", 0.5, 0.5, 0.4867], ["Ga", 0.6667, 0.8333, 0.4867], ["Ga", 0.5, 0.0, 0.4867], ["Ga", 0.6667, 0.3333, 0.4867], ["Ga", 0.8333, 0.6667, 0.4867], ["Ga", 0.8333, 0.1667, 0.4867], ["N", 0.1667, 0.6667, 0.473], ["N", 0.3333, 1.0, 0.473], ["N", 0.1667, 0.1667, 0.473], ["N", 0.3333, 0.5, 0.473], ["N", 0.5, 0.8333, 0.473], ["N", 0.5, 0.3333, 0.473], ["N", 0.6667, 0.6667, 0.473], ["N", 0.8333, 1.0, 0.473], ["N", 0.6667, 0.1667, 0.473], ["N", 0.8333, 0.5, 0.473], ["N", 0.0, 0.8333, 0.473], ["N", 1.0, 0.3333, 0.473], ["Ga", 0.1667, 0.6667, 0.4314], ["Ga", 0.3333, 1.0, 0.4314], ["Ga", 0.1667, 0.1667, 0.4314], ["Ga", 0.3333, 0.5, 0.4314], ["Ga", 0.5, 0.8333, 0.4314], ["Ga", 0.5, 0.3333, 0.4314], ["Ga", 0.6667, 0.6667, 0.4314], ["Ga", 0.8333, 1.0, 0.4314], ["Ga", 0.6667, 0.1667, 0.4314], ["Ga", 0.8333, 0.5, 0.4314], ["Ga", 0.0, 0.8333, 0.4314], ["Ga", 1.0, 0.3333, 0.4314], ["N", 0.0, 0.5, 0.4178], ["N", 0.1667, 0.8333, 0.4178], ["N", 0.0, 0.0, 0.4178], ["N", 0.1667, 0.3333, 0.4178], ["N", 0.3333, 0.6667, 0.4178], ["N", 0.3333, 0.1667, 0.4178], ["N", 0.5, 0.5, 0.4178], ["N", 0.6667, 0.8333, 0.4178], ["N", 0.5, 0.0, 0.4178], ["N", 0.6667, 0.3333, 0.4178], ["N", 0.8333, 0.6667, 0.4178], ["N", 0.8333, 0.1667, 0.4178], ["Ga", 0.0, 0.5, 0.3761], ["Ga", 0.1667, 0.8333, 0.3761], ["Ga", 0.0, 0.0, 0.3761], ["Ga", 0.1667, 0.3333, 0.3761], ["Ga", 0.3333, 0.6667, 0.3761], ["Ga", 0.3333, 0.1667, 0.3761], ["Ga", 0.5, 0.5, 0.3761], ["Ga", 0.6667, 0.8333, 0.3761], ["Ga", 0.5, 0.0, 0.3761], ["Ga", 0.6667, 0.3333, 0.3761], ["Ga", 0.8333, 0.6667, 0.3761], ["Ga", 0.8333, 0.1667, 0.3761], ["N", 0.1667, 0.6667, 0.3625], ["N", 0.3333, 1.0, 0.3625], ["N", 0.1667, 0.1667, 0.3625], ["N", 0.3333, 0.5, 0.3625], ["N", 0.5, 0.8333, 0.3625], ["N", 0.5, 0.3333, 0.3625], ["N", 0.6667, 0.6667, 0.3625], ["N", 0.8333, 1.0, 0.3625], ["N", 0.6667, 0.1667, 0.3625], ["N", 0.8333, 0.5, 0.3625], ["N", 0.0, 0.8333, 0.3625], ["N", 1.0, 0.3333, 0.3625], ["H", 0.3333, 1.0, 0.3408], ["H", 0.1667, 0.1667, 0.3408], ["H", 0.3333, 0.5, 0.3408], ["H", 0.5, 0.8333, 0.3408], ["H", 0.6667, 0.6667, 0.3408], ["H", 0.6667, 0.1667, 0.3408], ["H", 0.8333, 0.5, 0.3408], ["H", 0.0, 0.8333, 0.3408], ["H", 1.0, 0.3333, 0.3408], ["Ga", 0.0014, 0.4941, 0.9968], ["Ga", 0.1632, 0.8301, 0.0011], ["Ga", 0.9953, 1.0, 0.0], ["Ga", 0.165, 0.3313, 0.9983], ["Ga", 0.3315, 0.6625, 0.0011], ["Ga", 0.3326, 0.1695, 0.9995], ["Ga", 0.5065, 0.5047, 0.9971], ["Ga", 0.6637, 0.8336, 0.9995], ["Ga", 0.4945, 0.9933, 0.0017], ["Ga", 0.6691, 0.3365, 0.0009], ["Ga", 0.8391, 0.6708, 0.002], ["Ga", 0.8304, 0.1657, 0.0007], ["N", 0.1632, 0.6621, 0.0136], ["N", 0.3299, 0.001, 0.0136], ["N", 0.1643, 0.1656, 0.0129], ["N", 0.3363, 0.4964, 0.0124], ["N", 0.4972, 0.8292, 0.0146], ["N", 0.5012, 0.3368, 0.013], ["N", 0.6686, 0.6693, 0.0133], ["N", 0.8293, 0.9989, 0.0142], ["N", 0.6615, 0.165, 0.0133], ["N", 0.8388, 0.5004, 0.0134], ["N", 0.0023, 0.8381, 0.0144], ["N", 0.9999, 0.3301, 0.0135], ["Ga", 0.1655, 0.6652, 0.055], ["Ga", 0.3327, 0.0005, 0.0553], ["Ga", 0.1663, 0.1668, 0.0547], ["Ga", 0.3341, 0.4989, 0.0545], ["Ga", 0.5, 0.8325, 0.0557], ["Ga", 0.5002, 0.3345, 0.0548], ["Ga", 0.6662, 0.6668, 0.0549], ["Ga", 0.8327, 0.9997, 0.0553], ["Ga", 0.6663, 0.1666, 0.0553], ["Ga", 0.8352, 0.4999, 0.055], ["Ga", 0.0006, 0.8345, 0.0557], ["Ga", 0.0006, 0.3335, 0.0549], ["N", 0.0, 0.5, 0.0689], ["N", 0.1667, 0.8333, 0.0689], ["N", 0.0, 0.0, 0.0689], ["N", 0.1667, 0.3333, 0.0689], ["N", 0.3333, 0.6667, 0.0689], ["N", 0.3333, 0.1667, 0.0689], ["N", 0.5, 0.5, 0.0689], ["N", 0.6667, 0.8333, 0.0689], ["N", 0.5, 0.0, 0.0689], ["N", 0.6667, 0.3333, 0.0689], ["N", 0.8333, 0.6667, 0.0689], ["N", 0.8333, 0.1667, 0.0689], ["Ga", 0.0, 0.5, 0.1106], ["Ga", 0.1667, 0.8333, 0.1106], ["Ga", 0.0, 0.0, 0.1106], ["Ga", 0.1667, 0.3333, 0.1106], ["Ga", 0.3333, 0.6667, 0.1106], ["Ga", 0.3333, 0.1667, 0.1106], ["Ga", 0.5, 0.5, 0.1106], ["Ga", 0.6667, 0.8333, 0.1106], ["Ga", 0.5, 0.0, 0.1106], ["Ga", 0.6667, 0.3333, 0.1106], ["Ga", 0.8333, 0.6667, 0.1106], ["Ga", 0.8333, 0.1667, 0.1106], ["N", 0.1667, 0.6667, 0.1242], ["N", 0.3333, 1.0, 0.1242], ["N", 0.1667, 0.1667, 0.1242], ["N", 0.3333, 0.5, 0.1242], ["N", 0.5, 0.8333, 0.1242], ["N", 0.5, 0.3333, 0.1242], ["N", 0.6667, 0.6667, 0.1242], ["N", 0.8333, 1.0, 0.1242], ["N", 0.6667, 0.1667, 0.1242], ["N", 0.8333, 0.5, 0.1242], ["N", 0.0, 0.8333, 0.1242], ["N", 1.0, 0.3333, 0.1242], ["Ga", 0.1667, 0.6667, 0.1658], ["Ga", 0.3333, 1.0, 0.1658], ["Ga", 0.1667, 0.1667, 0.1658], ["Ga", 0.3333, 0.5, 0.1658], ["Ga", 0.5, 0.8333, 0.1658], ["Ga", 0.5, 0.3333, 0.1658], ["Ga", 0.6667, 0.6667, 0.1658], ["Ga", 0.8333, 1.0, 0.1658], ["Ga", 0.6667, 0.1667, 0.1658], ["Ga", 0.8333, 0.5, 0.1658], ["Ga", 0.0, 0.8333, 0.1658], ["Ga", 1.0, 0.3333, 0.1658], ["N", 0.0, 0.5, 0.1795], ["N", 0.1667, 0.8333, 0.1795], ["N", 0.0, 0.0, 0.1795], ["N", 0.1667, 0.3333, 0.1795], ["N", 0.3333, 0.6667, 0.1795], ["N", 0.3333, 0.1667, 0.1795], ["N", 0.5, 0.5, 0.1795], ["N", 0.6667, 0.8333, 0.1795], ["N", 0.5, 0.0, 0.1795], ["N", 0.6667, 0.3333, 0.1795], ["N", 0.8333, 0.6667, 0.1795], ["N", 0.8333, 0.1667, 0.1795], ["Ga", 0.0, 0.5, 0.2211], ["Ga", 0.1667, 0.8333, 0.2211], ["Ga", 0.0, 0.0, 0.2211], ["Ga", 0.1667, 0.3333, 0.2211], ["Ga", 0.3333, 0.6667, 0.2211], ["Ga", 0.3333, 0.1667, 0.2211], ["Ga", 0.5, 0.5, 0.2211], ["Ga", 0.6667, 0.8333, 0.2211], ["Ga", 0.5, 0.0, 0.2211], ["Ga", 0.6667, 0.3333, 0.2211], ["Ga", 0.8333, 0.6667, 0.2211], ["Ga", 0.8333, 0.1667, 0.2211], ["N", 0.1667, 0.6667, 0.2348], ["N", 0.3333, 1.0, 0.2348], ["N", 0.1667, 0.1667, 0.2348], ["N", 0.3333, 0.5, 0.2348], ["N", 0.5, 0.8333, 0.2348], ["N", 0.5, 0.3333, 0.2348], ["N", 0.6667, 0.6667, 0.2348], ["N", 0.8333, 1.0, 0.2348], ["N", 0.6667, 0.1667, 0.2348], ["N", 0.8333, 0.5, 0.2348], ["N", 0.0, 0.8333, 0.2348], ["N", 1.0, 0.3333, 0.2348], ["H", 0.3333, 1.0, 0.2565], ["H", 0.1667, 0.1667, 0.2565], ["H", 0.3333, 0.5, 0.2565], ["H", 0.5, 0.8333, 0.2565], ["H", 0.6667, 0.6667, 0.2565], ["H", 0.6667, 0.1667, 0.2565], ["H", 0.8333, 0.5, 0.2565], ["H", 0.0, 0.8333, 0.2565], ["H", 1.0, 0.3333, 0.2565], ["O", 0.2958, 0.1138, 0.6353], ["Ti", 0.1799, 0.9888, 0.6591], ["O", 0.3089, 0.9382, 0.9161], ["O", 0.9724, 0.8295, 0.6848], ["O", 0.8595, 0.6773, 0.9629], ["O", 0.7489, 0.0403, 0.7376], ["Nd", 0.2282, 0.483, 0.7219], ["O", 0.3556, 0.8755, 0.7354], ["O", 0.7371, 0.5289, 0.7306], ["O", 0.6539, 0.8511, 0.9603], ["Nd", 0.5149, 0.1572, 0.9334], ["Ti", 0.5182, 0.0685, 0.818], ["O", 0.1766, 0.337, 0.9586], ["O", 0.4448, 0.5811, 0.7034], ["O", 0.5279, 0.7761, 0.7564], ["Ti", 0.7899, 0.3066, 0.7689], ["Ti", 0.8575, 0.1772, 0.7123], ["O", 0.8277, 0.1906, 0.6369], ["Nd", 0.0358, 0.8756, 0.9223], ["O", 0.7531, 0.2719, 0.9082], ["Ti", 0.8933, 0.2799, 0.9303], ["O", 0.4781, 0.4948, 0.64], ["O", 0.8662, 0.3303, 0.7322], ["O", 0.7376, 0.4291, 0.7835], ["O", 0.0256, 0.9563, 0.8171], ["O", 0.3079, 0.6657, 0.6343], ["O", 0.1349, 0.0943, 0.6837], ["O", 0.0448, 0.4218, 0.908], ["O", 0.6073, 0.2406, 0.7408], ["O", 0.5358, 0.3517, 0.6931], ["Ti", 0.4696, 0.2707, 0.8713], ["O", 0.2813, 0.6877, 0.9138], ["O", 0.2233, 0.6784, 0.689], ["O", 0.1185, 0.2766, 0.6334], ["O", 0.7341, 0.7023, 0.774], ["O", 0.9589, 0.3913, 0.785], ["O", 0.4475, 0.695, 0.8668], ["Ti", 0.3684, 0.3854, 0.7897], ["O", 0.3095, 0.9707, 0.8306], ["Ti", 0.8277, 0.6547, 0.7001], ["Ti", 0.193, 0.5025, 0.9346], ["O", 0.8214, 0.9484, 0.7847], ["O", 0.7799, 0.5642, 0.9108], ["O", 0.4633, 0.4039, 0.7556], ["Nd", 0.9313, 0.529, 0.8812], ["O", 0.8302, 0.844, 0.7257], ["Ti", 0.2166, 0.0631, 0.8272], ["O", 0.0523, 0.2911, 0.8178], ["O", 0.4374, 1.0, 0.7815], ["O", 0.2213, 0.3777, 0.7685], ["Ti", 0.081, 0.2335, 0.6692], ["Ti", 0.7197, 0.8688, 0.7528], ["O", 0.8292, 0.6433, 0.8235], ["Ti", 0.3696, 0.8624, 0.6979], ["Ti", 0.3042, 0.8197, 0.9437], ["Ti", 0.6779, 0.0968, 0.8823], ["O", 0.4569, 0.9605, 0.963], ["O", 0.5482, 0.0076, 0.6343], ["Ti", 0.1583, 0.4936, 0.8035], ["O", 0.6822, 0.3601, 0.9611], ["Nd", 0.0396, 0.1429, 0.7789], ["O", 0.2375, 0.633, 0.7714], ["O", 0.8118, 0.1544, 0.9616], ["Ti", 0.8363, 0.8273, 0.6544], ["Ti", 0.829, 0.7991, 0.8102], ["O", 0.7053, 0.8765, 0.638], ["Ti", 0.7165, 0.531, 0.9457], ["Ti", 0.8422, 0.3529, 0.6569], ["Ti", 0.1662, 0.6591, 0.6516], ["Ti", 0.817, 0.9808, 0.9407], ["Ti", 0.6937, 0.4516, 0.8264], ["O", 0.874, 0.1267, 0.9122], ["O", 0.2891, 0.1884, 0.8552], ["O", 0.159, 0.8147, 0.6372], ["O", 0.7242, 0.1678, 0.7989], ["O", 0.1537, 0.1258, 0.9154], ["O", 0.3042, 0.9742, 0.6861], ["O", 0.1148, 0.0101, 0.7422], ["O", 0.1398, 0.5764, 0.832], ["O", 0.8294, 0.4, 0.8379], ["O", 0.7976, 0.8499, 0.9156], ["Nd", 0.5315, 0.698, 0.918], ["O", 0.8707, 0.0566, 0.6815], ["O", 0.8381, 0.4976, 0.6849], ["O", 0.5646, 0.0013, 0.8486], ["O", 0.9645, 0.99, 0.9609], ["O", 0.0075, 0.3391, 0.684], ["O", 0.3462, 0.5143, 0.814], ["O", 0.0205, 0.1761, 0.7264], ["O", 0.5484, 0.9202, 0.6871], ["O", 0.5551, 0.5372, 0.9573], ["O", 0.5863, 0.9483, 0.9043], ["O", 0.3437, 0.1941, 0.9603], ["Ti", 0.3948, 0.8044, 0.7725], ["O", 0.3201, 0.6575, 0.9618], ["Ti", 0.2774, 0.2738, 0.9322], ["O", 0.5415, 0.2365, 0.8259], ["Ti", 0.6496, 0.5156, 0.7666], ["O", 0.3188, 0.4636, 0.9173], ["O", 0.0056, 0.9686, 0.6364], ["O", 0.2764, 0.1864, 0.7944], ["O", 0.4397, 0.3033, 0.908], ["O", 0.0077, 0.5039, 0.6359], ["Ti", 0.4585, 0.4675, 0.6783], ["Nd", 0.3198, 0.8302, 0.8719], ["Nd", 0.368, 0.0999, 0.7467], ["O", 0.6815, 0.774, 0.83], ["O", 0.8242, 0.6974, 0.6323], ["O", 0.7235, 0.2122, 0.6853], ["O", 0.5561, 0.478, 0.8044], ["O", 0.1526, 0.8086, 0.9614], ["O", 0.8274, 0.1599, 0.856], ["O", 0.616, 0.445, 0.8608], ["Ti", 0.8755, 0.2682, 0.8256], ["O", 0.261, 0.3572, 0.6836], ["O", 0.439, 0.799, 0.8111], ["Ti", 0.0045, 0.9987, 0.7136], ["O", 0.7021, 0.6627, 0.6799], ["Ti", 0.6748, 0.0189, 0.6586], ["Ti", 0.488, 0.6888, 0.8312], ["Ti", 0.6812, 0.3473, 0.7086], ["O", 0.7164, 0.3558, 0.6348], ["O", 0.5239, 0.1478, 0.8822], ["O", 0.0135, 0.4562, 0.9585], ["O", 0.077, 0.758, 0.8836]]}, "structure_after_r2scan": {"lattice_angstrom": [[9.567, 5.524, 0.0], [-9.567, 5.524, 0.0], [0.0, 0.0, 46.98]], "sites_fractional": [["Ga", 0.9983, 0.4992, 0.596], ["Ga", 0.1661, 0.8326, 0.5967], ["Ga", 0.0034, 0.0006, 0.5977], ["Ga", 0.1631, 0.3292, 0.5969], ["Ga", 0.3326, 0.6651, 0.5961], ["Ga", 0.3318, 0.1632, 0.598], ["Ga", 0.4959, 0.4989, 0.6015], ["Ga", 0.6685, 0.836, 0.5978], ["Ga", 0.504, 0.0012, 0.5965], ["Ga", 0.6681, 0.3342, 0.5975], ["Ga", 0.8322, 0.6682, 0.5947], ["Ga", 0.8338, 0.1709, 0.5981], ["N", 0.1651, 0.6663, 0.5831], ["N", 0.3349, 0.9979, 0.584], ["N", 0.168, 0.165, 0.5833], ["N", 0.331, 0.4968, 0.5845], ["N", 0.5008, 0.8315, 0.5837], ["N", 0.499, 0.3334, 0.5858], ["N", 0.6603, 0.6651, 0.5843], ["N", 0.8366, 0.0038, 0.5845], ["N", 0.668, 0.1693, 0.5829], ["N", 0.8333, 0.5017, 0.5831], ["N", 0.0023, 0.8346, 0.5828], ["N", 0.999, 0.3342, 0.5832], ["Ga", 0.1663, 0.6668, 0.5417], ["Ga", 0.3337, 0.9999, 0.5422], ["Ga", 0.1668, 0.1661, 0.542], ["Ga", 0.3335, 0.4991, 0.5426], ["Ga", 0.5005, 0.8332, 0.542], ["Ga", 0.4998, 0.3338, 0.5431], ["Ga", 0.6644, 0.666, 0.5425], ["Ga", 0.8341, 0.001, 0.5426], ["Ga", 0.6673, 0.1674, 0.5419], ["Ga", 0.8333, 0.4999, 0.5417], ["Ga", 0.0008, 0.8341, 0.5416], ["Ga", 0.9997, 0.3331, 0.5419], ["N", 0.0, 0.5, 0.5283], ["N", 0.1667, 0.8333, 0.5283], ["N", 0.0, 0.0, 0.5283], ["N", 0.1667, 0.3333, 0.5283], ["N", 0.3333, 0.6667, 0.5283], ["N", 0.3333, 0.1667, 0.5283], ["N", 0.5, 0.5, 0.5283], ["N", 0.6667, 0.8333, 0.5283], ["N", 0.5, 0.0, 0.5283], ["N", 0.6667, 0.3333, 0.5283], ["N", 0.8333, 0.6667, 0.5283], ["N", 0.8333, 0.1667, 0.5283], ["Ga", 0.0, 0.5, 0.4867], ["Ga", 0.1667, 0.8333, 0.4867], ["Ga", 0.0, 0.0, 0.4867], ["Ga", 0.1667, 0.3333, 0.4867], ["Ga", 0.3333, 0.6667, 0.4867], ["Ga", 0.3333, 0.1667, 0.4867], ["Ga", 0.5, 0.5, 0.4867], ["Ga", 0.6667, 0.8333, 0.4867], ["Ga", 0.5, 0.0, 0.4867], ["Ga", 0.6667, 0.3333, 0.4867], ["Ga", 0.8333, 0.6667, 0.4867], ["Ga", 0.8333, 0.1667, 0.4867], ["N", 0.1667, 0.6667, 0.473], ["N", 0.3333, 1.0, 0.473], ["N", 0.1667, 0.1667, 0.473], ["N", 0.3333, 0.5, 0.473], ["N", 0.5, 0.8333, 0.473], ["N", 0.5, 0.3333, 0.473], ["N", 0.6667, 0.6667, 0.473], ["N", 0.8333, 1.0, 0.473], ["N", 0.6667, 0.1667, 0.473], ["N", 0.8333, 0.5, 0.473], ["N", 0.0, 0.8333, 0.473], ["N", 1.0, 0.3333, 0.473], ["Ga", 0.1667, 0.6667, 0.4314], ["Ga", 0.3333, 1.0, 0.4314], ["Ga", 0.1667, 0.1667, 0.4314], ["Ga", 0.3333, 0.5, 0.4314], ["Ga", 0.5, 0.8333, 0.4314], ["Ga", 0.5, 0.3333, 0.4314], ["Ga", 0.6667, 0.6667, 0.4314], ["Ga", 0.8333, 1.0, 0.4314], ["Ga", 0.6667, 0.1667, 0.4314], ["Ga", 0.8333, 0.5, 0.4314], ["Ga", 0.0, 0.8333, 0.4314], ["Ga", 1.0, 0.3333, 0.4314], ["N", 0.0, 0.5, 0.4178], ["N", 0.1667, 0.8333, 0.4178], ["N", 0.0, 0.0, 0.4178], ["N", 0.1667, 0.3333, 0.4178], ["N", 0.3333, 0.6667, 0.4178], ["N", 0.3333, 0.1667, 0.4178], ["N", 0.5, 0.5, 0.4178], ["N", 0.6667, 0.8333, 0.4178], ["N", 0.5, 0.0, 0.4178], ["N", 0.6667, 0.3333, 0.4178], ["N", 0.8333, 0.6667, 0.4178], ["N", 0.8333, 0.1667, 0.4178], ["Ga", 0.0, 0.5, 0.3761], ["Ga", 0.1667, 0.8333, 0.3761], ["Ga", 0.0, 0.0, 0.3761], ["Ga", 0.1667, 0.3333, 0.3761], ["Ga", 0.3333, 0.6667, 0.3761], ["Ga", 0.3333, 0.1667, 0.3761], ["Ga", 0.5, 0.5, 0.3761], ["Ga", 0.6667, 0.8333, 0.3761], ["Ga", 0.5, 0.0, 0.3761], ["Ga", 0.6667, 0.3333, 0.3761], ["Ga", 0.8333, 0.6667, 0.3761], ["Ga", 0.8333, 0.1667, 0.3761], ["N", 0.1667, 0.6667, 0.3625], ["N", 0.3333, 1.0, 0.3625], ["N", 0.1667, 0.1667, 0.3625], ["N", 0.3333, 0.5, 0.3625], ["N", 0.5, 0.8333, 0.3625], ["N", 0.5, 0.3333, 0.3625], ["N", 0.6667, 0.6667, 0.3625], ["N", 0.8333, 1.0, 0.3625], ["N", 0.6667, 0.1667, 0.3625], ["N", 0.8333, 0.5, 0.3625], ["N", 0.0, 0.8333, 0.3625], ["N", 1.0, 0.3333, 0.3625], ["H", 0.3333, 1.0, 0.3408], ["H", 0.1667, 0.1667, 0.3408], ["H", 0.3333, 0.5, 0.3408], ["H", 0.5, 0.8333, 0.3408], ["H", 0.6667, 0.6667, 0.3408], ["H", 0.6667, 0.1667, 0.3408], ["H", 0.8333, 0.5, 0.3408], ["H", 0.0, 0.8333, 0.3408], ["H", 1.0, 0.3333, 0.3408], ["Ga", 0.0035, 0.4965, 0.9973], ["Ga", 0.1643, 0.8321, 0.0013], ["Ga", 0.9959, 1.0, 0.0001], ["Ga", 0.1654, 0.3323, 0.9984], ["Ga", 0.3343, 0.6651, 0.0006], ["Ga", 0.3333, 0.1715, 0.9996], ["Ga", 0.5083, 0.5064, 0.9961], ["Ga", 0.6647, 0.8358, 0.9998], ["Ga", 0.4961, 0.9965, 0.0014], ["Ga", 0.6698, 0.3384, 0.0003], ["Ga", 0.8394, 0.6715, 0.0015], ["Ga", 0.8335, 0.1676, 0.0009], ["N", 0.1662, 0.6647, 0.0135], ["N", 0.3309, 0.0028, 0.0137], ["N", 0.1645, 0.1664, 0.0129], ["N", 0.3378, 0.4983, 0.012], ["N", 0.4986, 0.8322, 0.0145], ["N", 0.5024, 0.3389, 0.0128], ["N", 0.6694, 0.6704, 0.013], ["N", 0.8307, 0.0001, 0.0143], ["N", 0.6642, 0.1674, 0.013], ["N", 0.8395, 0.5018, 0.0133], ["N", 0.0025, 0.8379, 0.0144], ["N", 0.0015, 0.3325, 0.0138], ["Ga", 0.1661, 0.6655, 0.0549], ["Ga", 0.3327, 0.0008, 0.0552], ["Ga", 0.1662, 0.1669, 0.0547], ["Ga", 0.3345, 0.4992, 0.0542], ["Ga", 0.4999, 0.8329, 0.0556], ["Ga", 0.5003, 0.3349, 0.0546], ["Ga", 0.6662, 0.6667, 0.0547], ["Ga", 0.8328, 0.9998, 0.0554], ["Ga", 0.6664, 0.167, 0.055], ["Ga", 0.8351, 0.5001, 0.0549], ["Ga", 0.0004, 0.8343, 0.0556], ["Ga", 0.0008, 0.3338, 0.055], ["N", 0.0, 0.5, 0.0689], ["N", 0.1667, 0.8333, 0.0689], ["N", 0.0, 0.0, 0.0689], ["N", 0.1667, 0.3333, 0.0689], ["N", 0.3333, 0.6667, 0.0689], ["N", 0.3333, 0.1667, 0.0689], ["N", 0.5, 0.5, 0.0689], ["N", 0.6667, 0.8333, 0.0689], ["N", 0.5, 0.0, 0.0689], ["N", 0.6667, 0.3333, 0.0689], ["N", 0.8333, 0.6667, 0.0689], ["N", 0.8333, 0.1667, 0.0689], ["Ga", 0.0, 0.5, 0.1106], ["Ga", 0.1667, 0.8333, 0.1106], ["Ga", 0.0, 0.0, 0.1106], ["Ga", 0.1667, 0.3333, 0.1106], ["Ga", 0.3333, 0.6667, 0.1106], ["Ga", 0.3333, 0.1667, 0.1106], ["Ga", 0.5, 0.5, 0.1106], ["Ga", 0.6667, 0.8333, 0.1106], ["Ga", 0.5, 0.0, 0.1106], ["Ga", 0.6667, 0.3333, 0.1106], ["Ga", 0.8333, 0.6667, 0.1106], ["Ga", 0.8333, 0.1667, 0.1106], ["N", 0.1667, 0.6667, 0.1242], ["N", 0.3333, 1.0, 0.1242], ["N", 0.1667, 0.1667, 0.1242], ["N", 0.3333, 0.5, 0.1242], ["N", 0.5, 0.8333, 0.1242], ["N", 0.5, 0.3333, 0.1242], ["N", 0.6667, 0.6667, 0.1242], ["N", 0.8333, 1.0, 0.1242], ["N", 0.6667, 0.1667, 0.1242], ["N", 0.8333, 0.5, 0.1242], ["N", 0.0, 0.8333, 0.1242], ["N", 1.0, 0.3333, 0.1242], ["Ga", 0.1667, 0.6667, 0.1658], ["Ga", 0.3333, 1.0, 0.1658], ["Ga", 0.1667, 0.1667, 0.1658], ["Ga", 0.3333, 0.5, 0.1658], ["Ga", 0.5, 0.8333, 0.1658], ["Ga", 0.5, 0.3333, 0.1658], ["Ga", 0.6667, 0.6667, 0.1658], ["Ga", 0.8333, 1.0, 0.1658], ["Ga", 0.6667, 0.1667, 0.1658], ["Ga", 0.8333, 0.5, 0.1658], ["Ga", 0.0, 0.8333, 0.1658], ["Ga", 1.0, 0.3333, 0.1658], ["N", 0.0, 0.5, 0.1795], ["N", 0.1667, 0.8333, 0.1795], ["N", 0.0, 0.0, 0.1795], ["N", 0.1667, 0.3333, 0.1795], ["N", 0.3333, 0.6667, 0.1795], ["N", 0.3333, 0.1667, 0.1795], ["N", 0.5, 0.5, 0.1795], ["N", 0.6667, 0.8333, 0.1795], ["N", 0.5, 0.0, 0.1795], ["N", 0.6667, 0.3333, 0.1795], ["N", 0.8333, 0.6667, 0.1795], ["N", 0.8333, 0.1667, 0.1795], ["Ga", 0.0, 0.5, 0.2211], ["Ga", 0.1667, 0.8333, 0.2211], ["Ga", 0.0, 0.0, 0.2211], ["Ga", 0.1667, 0.3333, 0.2211], ["Ga", 0.3333, 0.6667, 0.2211], ["Ga", 0.3333, 0.1667, 0.2211], ["Ga", 0.5, 0.5, 0.2211], ["Ga", 0.6667, 0.8333, 0.2211], ["Ga", 0.5, 0.0, 0.2211], ["Ga", 0.6667, 0.3333, 0.2211], ["Ga", 0.8333, 0.6667, 0.2211], ["Ga", 0.8333, 0.1667, 0.2211], ["N", 0.1667, 0.6667, 0.2348], ["N", 0.3333, 1.0, 0.2348], ["N", 0.1667, 0.1667, 0.2348], ["N", 0.3333, 0.5, 0.2348], ["N", 0.5, 0.8333, 0.2348], ["N", 0.5, 0.3333, 0.2348], ["N", 0.6667, 0.6667, 0.2348], ["N", 0.8333, 1.0, 0.2348], ["N", 0.6667, 0.1667, 0.2348], ["N", 0.8333, 0.5, 0.2348], ["N", 0.0, 0.8333, 0.2348], ["N", 1.0, 0.3333, 0.2348], ["H", 0.3333, 1.0, 0.2565], ["H", 0.1667, 0.1667, 0.2565], ["H", 0.3333, 0.5, 0.2565], ["H", 0.5, 0.8333, 0.2565], ["H", 0.6667, 0.6667, 0.2565], ["H", 0.6667, 0.1667, 0.2565], ["H", 0.8333, 0.5, 0.2565], ["H", 0.0, 0.8333, 0.2565], ["H", 1.0, 0.3333, 0.2565], ["O", 0.2974, 0.115, 0.6362], ["Ti", 0.1811, 0.9879, 0.6597], ["O", 0.305, 0.945, 0.9169], ["O", 0.9744, 0.8255, 0.6846], ["O", 0.86, 0.6746, 0.9624], ["O", 0.7256, 0.0128, 0.7342], ["Nd", 0.206, 0.4659, 0.7201], ["O", 0.3632, 0.8732, 0.7357], ["O", 0.727, 0.5264, 0.731], ["O", 0.6514, 0.8537, 0.9607], ["Nd", 0.5071, 0.1611, 0.9326], ["Ti", 0.5101, 0.0695, 0.8192], ["O", 0.172, 0.3362, 0.959], ["O", 0.4301, 0.5752, 0.703], ["O", 0.5242, 0.7657, 0.7611], ["Ti", 0.7852, 0.3101, 0.7704], ["Ti", 0.8429, 0.1616, 0.7132], ["O", 0.8255, 0.1906, 0.6375], ["Nd", 0.0285, 0.8619, 0.9225], ["O", 0.7406, 0.2608, 0.9102], ["Ti", 0.8878, 0.2702, 0.9293], ["O", 0.4696, 0.4911, 0.6401], ["O", 0.875, 0.309, 0.7364], ["O", 0.7179, 0.4232, 0.7853], ["O", 0.0193, 0.9578, 0.8168], ["O", 0.3035, 0.663, 0.6349], ["O", 0.1317, 0.0883, 0.6846], ["O", 0.0377, 0.4134, 0.9081], ["O", 0.6106, 0.2453, 0.7405], ["O", 0.5201, 0.3484, 0.6932], ["Ti", 0.4561, 0.264, 0.8711], ["O", 0.2707, 0.6875, 0.9142], ["O", 0.2161, 0.6716, 0.6897], ["O", 0.1143, 0.2766, 0.6338], ["O", 0.7304, 0.7012, 0.775], ["O", 0.949, 0.4126, 0.7874], ["O", 0.4407, 0.6941, 0.8677], ["Ti", 0.3563, 0.384, 0.7888], ["O", 0.3064, 0.9701, 0.8321], ["Ti", 0.8229, 0.6648, 0.7023], ["Ti", 0.1871, 0.5035, 0.9353], ["O", 0.8166, 0.9508, 0.7833], ["O", 0.7995, 0.5631, 0.9099], ["O", 0.4543, 0.3956, 0.7556], ["Nd", 0.9539, 0.5366, 0.8796], ["O", 0.8367, 0.8296, 0.7271], ["Ti", 0.2092, 0.0595, 0.8276], ["O", 0.0376, 0.284, 0.8144], ["O", 0.4328, 0.9969, 0.7823], ["O", 0.209, 0.3742, 0.7669], ["Ti", 0.0656, 0.2186, 0.6687], ["Ti", 0.7131, 0.8567, 0.7533], ["O", 0.8155, 0.6452, 0.825], ["Ti", 0.3674, 0.8556, 0.6981], ["Ti", 0.3043, 0.8267, 0.9436], ["Ti", 0.6745, 0.0947, 0.8837], ["O", 0.4574, 0.9704, 0.9629], ["O", 0.5457, 0.0051, 0.6342], ["Ti", 0.145, 0.4898, 0.8038], ["O", 0.677, 0.3615, 0.9607], ["Nd", 0.0407, 0.1361, 0.7792], ["O", 0.2276, 0.6354, 0.7731], ["O", 0.8265, 0.1556, 0.962], ["Ti", 0.8364, 0.8267, 0.6545], ["Ti", 0.8188, 0.7997, 0.8107], ["O", 0.7041, 0.8735, 0.6376], ["Ti", 0.7197, 0.5327, 0.9438], ["Ti", 0.8338, 0.3517, 0.6582], ["Ti", 0.1615, 0.6564, 0.6521], ["Ti", 0.8145, 0.9714, 0.9407], ["Ti", 0.6802, 0.4544, 0.8282], ["O", 0.8498, 0.1097, 0.9107], ["O", 0.2721, 0.1783, 0.8565], ["O", 0.1588, 0.8146, 0.6376], ["O", 0.7217, 0.1769, 0.8003], ["O", 0.1414, 0.1153, 0.9176], ["O", 0.3027, 0.9713, 0.6879], ["O", 0.1284, 0.0092, 0.7433], ["O", 0.1034, 0.5401, 0.8353], ["O", 0.8108, 0.4039, 0.8409], ["O", 0.791, 0.8362, 0.9166], ["Nd", 0.5164, 0.697, 0.9206], ["O", 0.8657, 0.0518, 0.6799], ["O", 0.8311, 0.4932, 0.6863], ["O", 0.5649, 0.0055, 0.8489], ["O", 0.9595, 0.9789, 0.9614], ["O", 0.0054, 0.3301, 0.6861], ["O", 0.3295, 0.5085, 0.8141], ["O", 0.0029, 0.1474, 0.7284], ["O", 0.5443, 0.9151, 0.6861], ["O", 0.5593, 0.5436, 0.9562], ["O", 0.5632, 0.9398, 0.9043], ["O", 0.3434, 0.1991, 0.9606], ["Ti", 0.3896, 0.7999, 0.7746], ["O", 0.3315, 0.6658, 0.9612], ["Ti", 0.2688, 0.269, 0.9323], ["O", 0.5285, 0.2355, 0.8274], ["Ti", 0.6372, 0.5113, 0.7676], ["O", 0.316, 0.4664, 0.9185], ["O", 0.0076, 0.9713, 0.637], ["O", 0.2688, 0.1873, 0.7957], ["O", 0.4277, 0.2976, 0.908], ["O", 0.0032, 0.5011, 0.6368], ["Ti", 0.4388, 0.4583, 0.6784], ["Nd", 0.333, 0.8472, 0.874], ["Nd", 0.3718, 0.0893, 0.7456], ["O", 0.6709, 0.7793, 0.8295], ["O", 0.8256, 0.6963, 0.6328], ["O", 0.7223, 0.2128, 0.6866], ["O", 0.5424, 0.4824, 0.8045], ["O", 0.1512, 0.8108, 0.9616], ["O", 0.8275, 0.1761, 0.8572], ["O", 0.5867, 0.4438, 0.8607], ["Ti", 0.8732, 0.2812, 0.8268], ["O", 0.2478, 0.3436, 0.6846], ["O", 0.4199, 0.7916, 0.814], ["Ti", 0.0112, 0.9898, 0.7155], ["O", 0.7028, 0.6735, 0.6807], ["Ti", 0.673, 0.0143, 0.658], ["Ti", 0.4759, 0.6818, 0.8321], ["Ti", 0.6695, 0.3532, 0.708], ["O", 0.7079, 0.3526, 0.6358], ["O", 0.5177, 0.1459, 0.8828], ["O", 0.0198, 0.4649, 0.9591], ["O", 0.0865, 0.7648, 0.8835]]}, "definitions": "The barrier for holes is the channel's valence edge less the insulator's, and that for electrons is the insulator's conduction edge less the channel's. By our own rule, the glass's valence edge passes over one filled level for every 20 anions, which in oxides usually puts it 0.2 to 0.7 eV under the highest, and with nitrogen can put it further. Its conduction edge passes over up to as many empty levels that are spread over fewer than ten atoms.", "run_times": ["r²SCAN and HSE06 on the channel's crystal in our DFT code (4 atoms): 11 s on 16 vCPUs (Intel Xeon).", "melt, quench and vibrations of the glass with PET-MAD, 6 runs (116 atoms): 944 to 1,471 s each on 4 vCPUs (Intel Xeon).", "r²SCAN relaxation of the glass in our DFT code, 6 runs (116 atoms): 334 to 1,720 s each on 16 vCPUs (AMD EPYC, Intel Xeon).", "levels of the glass in our DFT code, once with HSE06 and twice with dielectric-dependent PBE0, 6 runs (116 atoms): 330 to 519 s each on 16 vCPUs (AMD EPYC).", "melt and quench of the insulator on the channel with PET-MAD, 10 runs (293 atoms): 988 to 1,853 s each on 16 vCPUs (AMD EPYC, Intel Xeon).", "r²SCAN relaxation of the stack in our DFT code, 10 runs (383 atoms): 652 to 1,441 s each on 16 vCPUs (AMD EPYC, Intel Xeon)."]}